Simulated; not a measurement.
{"material": "amorphous B₂O₃ on GaAs", "family": "amorphous insulators on silicon, germanium and other cubic channels", "design": {"channel": "GaAs", "host": "B", "guest": null, "share": 0.1, "nitrogen": 0}, "what": "one periodic stack of amorphous B₂O₃ and GaAs(001), with two interfaces", "formula": "Ga48As40B66O111", "method": "A stack is periodic, with two abrupt interfaces on GaAs(001), and has no native oxide, interlayer, hydrogen or fixed charge. Both of the channel's faces end in Ga. The insulator has just enough extra anions to take the electrons of the faces' cut bonds. The insulator was melted and quenched between the faces by the learned potential PET-MAD, with every mass set to 25 u, under restraints that keep the channel whole, its back bonds free of anions, the anions apart and the film unpolarised. Then r²SCAN relaxed it for up to about eight steps at one k-point, with the channel's inner planes held, and lined up the two sides by the potentials at their atoms. The insulator's edges are medians over 6 cells of the glass alone, which PET-MAD quenched and r²SCAN relaxed. They are from PBE0 with 1/ε∞ of exact exchange, in one snapshot of PET-MAD's zero-point and 300 K vibrations. The channel's edges are HSE06's at r²SCAN's lattice, with the valence edge raised as spin–orbit coupling raises r²SCAN's. The code is our DFT code, but for the channel's lattice and spin–orbit shift and the glass's ε∞, which are VASP's.", "check_against_measurements": {"summary": "This method failed its check, against internal photoemission from one group on 12 channels and photoemission from seven groups on silicon. Between channels, a change in the insulator's conduction edge over the channel's valence edge was 0.68 eV off (root mean square), where 0.5 was allowed and predicting no change gives 0.70. A change of insulator was 0.69 eV off for electrons, against 0.64, and 0.87 for holes, against 0.92. Without silica, both were about twice as far off as predicting no change. Against internal photoemission, the conduction edges of insulators other than silica lay 0.5 eV too low on silicon, on average, and 0.5 eV too high on germanium. Barriers for holes were 0.7 eV too high on average, and Al₂O₃'s and HfO₂'s on silicon 0.9 to 2.3 eV too high. Nine of the alloy channels weren't compared, SiGe among them. The channel's gap, which the barrier for electrons subtracts, is unchecked, as are the density, the permittivity and the bonds.", "properties": {}}, "caveats": ["The potential feels no long-range field, and it sets where the ions near the interface end up, and so the interface's dipole. Melting eight pairs again in r²SCAN moved their mean barriers by up to 0.7 eV, and the standard errors leave that out.", "A stack has a gap if r²SCAN gives it over 0.3 eV at its one k-point. The others are averaged in, and the mean is unsound if they are the majority.", "By our own rule, a cell is partly crystallised if its cations' strongest Bragg peak is over half a perfect crystal's. Glassy ones have 0.15 to 0.4 of it, and some lie between.", "The hybrid's gaps of these glasses can miss those of real films by about 2 eV either way. Silica's is 9.9 eV against a measured 8.9 (Afanas'ev and Stesmans, 2000)."], "this_stack": {"electron_barrier_ev": 3.189, "hole_barrier_ev": 5.963, "r2scan_gap_at_one_k_point_ev": 1.558}, "mean_of_all_stacks": {"electron_barrier_ev": 3.927, "hole_barrier_ev": 5.225, "percent_with_a_gap": 100.0}, "partly_crystallised": false, "strongest_bragg_peak_of_the_cations": 0.129, "mean_atom_of_the_channel_faces": {"bonds_to_insulator_anions": 2.062, "bonds_to_insulator_cations": 0.0, "bonds_along_the_face": 0.0, "share_with_under_four_bonds": 0.0}, "largest_force_left_ev_angstrom": 0.123, "quench_ps": 13.8, "structure_from_learned_potential": {"lattice_angstrom": [[11.336, 0.0, 0.0], [0.0, 11.336, 0.0], [0.0, 0.0, 35.482]], "sites_fractional": [["Ga", 0.9989, 0.0029, 0.3904], ["Ga", 0.2172, 0.225, 0.3955], ["Ga", 0.9707, 0.478, 0.3945], ["Ga", 0.2331, 0.7355, 0.3976], ["Ga", 0.5357, 0.0285, 0.3999], ["Ga", 0.7466, 0.2576, 0.382], ["Ga", 0.5106, 0.5109, 0.3999], ["Ga", 0.7932, 0.7978, 0.403], ["As", 0.1195, 0.3729, 0.3571], ["As", 0.3756, 0.1218, 0.3618], ["As", 0.1296, 0.8734, 0.3569], ["As", 0.3781, 0.6286, 0.3606], ["As", 0.6148, 0.388, 0.3532], ["As", 0.8788, 0.1279, 0.3516], ["As", 0.6357, 0.8806, 0.3614], ["As", 0.8692, 0.6329, 0.3608], ["Ga", 0.0028, 0.2537, 0.3155], ["Ga", 0.2552, 0.9991, 0.3191], ["Ga", 0.0005, 0.7471, 0.3193], ["Ga", 0.2543, 0.504, 0.3198], ["Ga", 0.4948, 0.2487, 0.3187], ["Ga", 0.7482, 0.9976, 0.3174], ["Ga", 0.5035, 0.7546, 0.3212], ["Ga", 0.7526, 0.507, 0.3183], ["As", 0.125, 0.125, 0.2796], ["As", 0.375, 0.375, 0.2796], ["As", 0.125, 0.625, 0.2796], ["As", 0.375, 0.875, 0.2796], ["As", 0.625, 0.125, 0.2796], ["As", 0.875, 0.375, 0.2796], ["As", 0.625, 0.625, 0.2796], ["As", 0.875, 0.875, 0.2796], ["Ga", 0.0, 0.0, 0.2396], ["Ga", 0.25, 0.25, 0.2396], ["Ga", 0.0, 0.5, 0.2396], ["Ga", 0.25, 0.75, 0.2396], ["Ga", 0.5, 0.0, 0.2396], ["Ga", 0.75, 0.25, 0.2396], ["Ga", 0.5, 0.5, 0.2396], ["Ga", 0.75, 0.75, 0.2396], ["As", 0.125, 0.375, 0.1997], ["As", 0.375, 0.125, 0.1997], ["As", 0.125, 0.875, 0.1997], ["As", 0.375, 0.625, 0.1997], ["As", 0.625, 0.375, 0.1997], ["As", 0.875, 0.125, 0.1997], ["As", 0.625, 0.875, 0.1997], ["As", 0.875, 0.625, 0.1997], ["Ga", 0.0, 0.25, 0.1597], ["Ga", 0.25, 0.0, 0.1597], ["Ga", 0.0, 0.75, 0.1597], ["Ga", 0.25, 0.5, 0.1597], ["Ga", 0.5, 0.25, 0.1597], ["Ga", 0.75, 0.0, 0.1597], ["Ga", 0.5, 0.75, 0.1597], ["Ga", 0.75, 0.5, 0.1597], ["As", 0.125, 0.125, 0.1198], ["As", 0.375, 0.375, 0.1198], ["As", 0.125, 0.625, 0.1198], ["As", 0.375, 0.875, 0.1198], ["As", 0.625, 0.125, 0.1198], ["As", 0.875, 0.375, 0.1198], ["As", 0.625, 0.625, 0.1198], ["As", 0.875, 0.875, 0.1198], ["Ga", 0.0052, 0.0006, 0.0791], ["Ga", 0.247, 0.2499, 0.0784], ["Ga", 0.9984, 0.5029, 0.0749], ["Ga", 0.2458, 0.7499, 0.0777], ["Ga", 0.4956, 0.0069, 0.0807], ["Ga", 0.746, 0.259, 0.0771], ["Ga", 0.5003, 0.5002, 0.0777], ["Ga", 0.7549, 0.7451, 0.0802], ["As", 0.1319, 0.3766, 0.0363], ["As", 0.3778, 0.1295, 0.0385], ["As", 0.1252, 0.8785, 0.0348], ["As", 0.3713, 0.6242, 0.0382], ["As", 0.624, 0.3877, 0.0338], ["As", 0.8891, 0.138, 0.0409], ["As", 0.6234, 0.8744, 0.0452], ["As", 0.8642, 0.6329, 0.0327], ["Ga", 0.0118, 0.2564, 0.9932], ["Ga", 0.2836, 0.9815, 0.9975], ["Ga", 0.9729, 0.7794, 0.9928], ["Ga", 0.2734, 0.4814, 0.993], ["Ga", 0.4765, 0.278, 0.9954], ["Ga", 0.7665, 0.9928, 0.0137], ["Ga", 0.5088, 0.7463, 0.003], ["Ga", 0.7076, 0.5445, 0.987], ["O", 0.263, 0.2777, 0.7602], ["B", 0.793, 0.967, 0.9463], ["B", 0.1328, 0.9275, 0.7555], ["O", 0.8467, 0.3614, 0.4134], ["B", 0.7949, 0.2788, 0.6311], ["O", 0.0657, 0.6467, 0.7481], ["O", 0.6511, 0.1648, 0.569], ["B", 0.4354, 0.4399, 0.6185], ["B", 0.7281, 0.0224, 0.883], ["O", 0.5489, 0.4036, 0.6222], ["O", 0.2884, 0.8457, 0.5667], ["B", 0.7569, 0.2156, 0.7346], ["B", 0.6878, 0.6347, 0.4501], ["B", 0.1284, 0.6477, 0.5397], ["O", 0.7174, 0.2889, 0.4612], ["O", 0.8951, 0.9137, 0.4146], ["O", 0.4805, 0.2037, 0.5348], ["O", 0.6656, 0.2901, 0.7278], ["O", 0.1011, 0.8489, 0.7278], ["B", 0.0123, 0.903, 0.6187], ["B", 0.6201, 0.9635, 0.8252], ["O", 0.769, 0.4821, 0.9438], ["B", 0.1357, 0.0782, 0.4528], ["O", 0.7338, 0.5127, 0.6532], ["O", 0.3445, 0.3615, 0.6123], ["O", 0.4678, 0.1934, 0.6013], ["B", 0.2551, 0.8842, 0.4627], ["B", 0.453, 0.8991, 0.9413], ["B", 0.6946, 0.626, 0.6523], ["O", 0.5102, 0.9537, 0.4437], ["B", 0.8147, 0.9284, 0.6043], ["O", 0.4298, 0.7609, 0.6124], ["O", 0.364, 0.7744, 0.821], ["O", 0.2627, 0.1709, 0.6028], ["O", 0.772, 0.7167, 0.6547], ["B", 0.549, 0.2872, 0.7184], ["O", 0.6442, 0.5091, 0.8403], ["B", 0.0729, 0.733, 0.7221], ["O", 0.6257, 0.6007, 0.419], ["B", 0.0443, 0.0519, 0.6734], ["O", 0.9085, 0.3461, 0.4776], ["O", 0.6529, 0.6972, 0.538], ["O", 0.3356, 0.5685, 0.8348], ["B", 0.9344, 0.504, 0.7945], ["O", 0.1626, 0.0505, 0.6785], ["O", 0.6878, 0.9474, 0.8563], ["B", 0.193, 0.9149, 0.5847], ["O", 0.078, 0.164, 0.9578], ["O", 0.7061, 0.0409, 0.9635], ["B", 0.534, 0.1867, 0.5697], ["B", 0.5621, 0.7642, 0.5251], ["O", 0.7304, 0.9017, 0.7635], ["O", 0.3487, 0.633, 0.8976], ["O", 0.1232, 0.8577, 0.6082], ["O", 0.9367, 0.3853, 0.7965], ["B", 0.2653, 0.815, 0.5261], ["O", 0.0915, 0.1265, 0.4188], ["O", 0.7674, 0.7231, 0.4469], ["B", 0.5152, 0.1378, 0.5048], ["B", 0.1431, 0.059, 0.8673], ["B", 0.3995, 0.7866, 0.5775], ["O", 0.2879, 0.8977, 0.5003], ["B", 0.6252, 0.6225, 0.8287], ["O", 0.264, 0.5007, 0.4479], ["B", 0.3466, 0.2294, 0.7376], ["O", 0.8076, 0.2885, 0.8601], ["O", 0.6899, 0.1364, 0.8851], ["O", 0.5305, 0.9869, 0.9321], ["O", 0.1775, 0.5602, 0.9607], ["B", 0.1533, 0.6731, 0.9517], ["O", 0.8211, 0.5749, 0.5335], ["O", 0.3171, 0.1522, 0.7088], ["O", 0.742, 0.9121, 0.6339], ["O", 0.0908, 0.9199, 0.7911], ["O", 0.2003, 0.0221, 0.7447], ["O", 0.207, 0.6786, 0.7946], ["O", 0.9182, 0.8632, 0.5985], ["B", 0.1542, 0.5319, 0.4379], ["O", 0.5174, 0.3234, 0.6824], ["B", 0.6302, 0.2142, 0.4494], ["B", 0.3584, 0.244, 0.6063], ["B", 0.0225, 0.3811, 0.4746], ["O", 0.1717, 0.0193, 0.5677], ["O", 0.9166, 0.3718, 0.9116], ["B", 0.1305, 0.2252, 0.51], ["B", 0.7674, 0.6459, 0.7724], ["O", 0.5667, 0.822, 0.4917], ["O", 0.4368, 0.4003, 0.428], ["B", 0.1611, 0.1062, 0.9378], ["O", 0.4208, 0.8222, 0.9136], ["B", 0.0245, 0.6023, 0.6668], ["O", 0.9634, 0.1176, 0.6924], ["B", 0.744, 0.8275, 0.7341], ["B", 0.9705, 0.2042, 0.7197], ["O", 0.4555, 0.7659, 0.5445], ["O", 0.0495, 0.4634, 0.446], ["O", 0.8561, 0.9066, 0.9735], ["B", 0.4806, 0.7887, 0.8295], ["B", 0.1015, 0.6323, 0.7851], ["O", 0.7304, 0.873, 0.6982], ["B", 0.2009, 0.1365, 0.5725], ["O", 0.2627, 0.2914, 0.4394], ["B", 0.8233, 0.3349, 0.451], ["B", 0.7483, 0.8324, 0.6632], ["O", 0.4619, 0.2606, 0.7428], ["O", 0.9956, 0.9895, 0.6437], ["O", 0.2051, 0.7159, 0.5185], ["O", 0.0985, 0.2549, 0.799], ["B", 0.9097, 0.3261, 0.877], ["O", 0.6051, 0.6613, 0.9732], ["O", 0.5282, 0.8919, 0.8172], ["O", 0.247, 0.0335, 0.9511], ["B", 0.5879, 0.3333, 0.6515], ["B", 0.7007, 0.2515, 0.8727], ["O", 0.6789, 0.6683, 0.7972], ["B", 0.3004, 0.6717, 0.8188], ["O", 0.04, 0.0012, 0.8532], ["O", 0.0314, 0.5667, 0.8077], ["O", 0.2865, 0.791, 0.4424], ["B", 0.5747, 0.4374, 0.8634], ["O", 0.5774, 0.6523, 0.6451], ["B", 0.7516, 0.1244, 0.5858], ["B", 0.1446, 0.2579, 0.7638], ["B", 0.3379, 0.733, 0.918], ["B", 0.2245, 0.0758, 0.7111], ["B", 0.8474, 0.4704, 0.6577], ["B", 0.533, 0.9336, 0.4804], ["O", 0.6798, 0.5758, 0.4841], ["O", 0.8036, 0.969, 0.9089], ["O", 0.1215, 0.1282, 0.487], ["B", 0.0691, 0.5792, 0.5991], ["B", 0.3244, 0.3943, 0.4399], ["O", 0.419, 0.879, 0.9788], ["O", 0.0423, 0.7207, 0.9517], ["O", 0.3734, 0.3756, 0.9728], ["O", 0.1609, 0.1186, 0.8985], ["B", 0.8577, 0.4012, 0.9447], ["O", 0.7866, 0.0112, 0.5779], ["O", 0.1902, 0.9735, 0.4463], ["O", 0.1061, 0.3376, 0.4971], ["O", 0.7722, 0.7117, 0.7393], ["O", 0.0936, 0.5767, 0.6356], ["O", 0.4098, 0.5577, 0.6152], ["O", 0.1259, 0.6171, 0.413], ["O", 0.8278, 0.1984, 0.6041], ["O", 0.8441, 0.5562, 0.7759], ["O", 0.6487, 0.052, 0.7997], ["B", 0.0146, 0.3189, 0.8176], ["O", 0.9305, 0.535, 0.6757], ["B", 0.7207, 0.618, 0.518], ["O", 0.2187, 0.0358, 0.8359], ["O", 0.5352, 0.1897, 0.4704], ["O", 0.0195, 0.628, 0.524], ["B", 0.4765, 0.6522, 0.6256], ["O", 0.8737, 0.3639, 0.6414], ["O", 0.0805, 0.2393, 0.7312], ["B", 0.1166, 0.9802, 0.8234], ["O", 0.2427, 0.7508, 0.9402], ["O", 0.5257, 0.0185, 0.5082], ["O", 0.6865, 0.2673, 0.647], ["O", 0.1695, 0.2174, 0.5457], ["B", 0.3911, 0.5634, 0.8698], ["O", 0.604, 0.3221, 0.8706], ["O", 0.5421, 0.6945, 0.8447], ["O", 0.6418, 0.163, 0.4137], ["O", 0.1593, 0.6061, 0.5738], ["B", 0.7064, 0.0202, 0.7678], ["B", 0.9297, 0.5906, 0.5482], ["O", 0.869, 0.2592, 0.7298], ["O", 0.8921, 0.3498, 0.9773], ["O", 0.4694, 0.4753, 0.8766], ["O", 0.0543, 0.7037, 0.6849], ["O", 0.9559, 0.5641, 0.5847], ["O", 0.7427, 0.0978, 0.7412], ["B", 0.5867, 0.0741, 0.9524], ["O", 0.5458, 0.1784, 0.9608], ["O", 0.0102, 0.3153, 0.8554]]}, "structure_after_r2scan": {"lattice_angstrom": [[11.336, 0.0, 0.0], [0.0, 11.336, 0.0], [0.0, 0.0, 35.482]], "sites_fractional": [["Ga", 0.9976, 0.0012, 0.3935], ["Ga", 0.2205, 0.227, 0.3959], ["Ga", 0.9746, 0.4799, 0.396], ["Ga", 0.2305, 0.727, 0.3978], ["Ga", 0.5322, 0.0215, 0.4004], ["Ga", 0.7467, 0.2534, 0.385], ["Ga", 0.5141, 0.5039, 0.4011], ["Ga", 0.7973, 0.8004, 0.4057], ["As", 0.1186, 0.3719, 0.3579], ["As", 0.3753, 0.1194, 0.3625], ["As", 0.1274, 0.8711, 0.3587], ["As", 0.3794, 0.623, 0.3619], ["As", 0.6162, 0.3824, 0.3547], ["As", 0.8789, 0.1254, 0.3538], ["As", 0.6388, 0.8787, 0.3626], ["As", 0.8681, 0.6331, 0.3627], ["Ga", 0.001, 0.2516, 0.3161], ["Ga", 0.2526, 0.997, 0.3195], ["Ga", 0.9993, 0.7464, 0.3197], ["Ga", 0.2537, 0.5028, 0.3198], ["Ga", 0.494, 0.2464, 0.3188], ["Ga", 0.7479, 0.9973, 0.3178], ["Ga", 0.5036, 0.7529, 0.3215], ["Ga", 0.7521, 0.5058, 0.3189], ["As", 0.125, 0.125, 0.2796], ["As", 0.375, 0.375, 0.2796], ["As", 0.125, 0.625, 0.2796], ["As", 0.375, 0.875, 0.2796], ["As", 0.625, 0.125, 0.2796], ["As", 0.875, 0.375, 0.2796], ["As", 0.625, 0.625, 0.2796], ["As", 0.875, 0.875, 0.2796], ["Ga", 0.0, 0.0, 0.2396], ["Ga", 0.25, 0.25, 0.2396], ["Ga", 0.0, 0.5, 0.2396], ["Ga", 0.25, 0.75, 0.2396], ["Ga", 0.5, 0.0, 0.2396], ["Ga", 0.75, 0.25, 0.2396], ["Ga", 0.5, 0.5, 0.2396], ["Ga", 0.75, 0.75, 0.2396], ["As", 0.125, 0.375, 0.1997], ["As", 0.375, 0.125, 0.1997], ["As", 0.125, 0.875, 0.1997], ["As", 0.375, 0.625, 0.1997], ["As", 0.625, 0.375, 0.1997], ["As", 0.875, 0.125, 0.1997], ["As", 0.625, 0.875, 0.1997], ["As", 0.875, 0.625, 0.1997], ["Ga", 0.0, 0.25, 0.1597], ["Ga", 0.25, 0.0, 0.1597], ["Ga", 0.0, 0.75, 0.1597], ["Ga", 0.25, 0.5, 0.1597], ["Ga", 0.5, 0.25, 0.1597], ["Ga", 0.75, 0.0, 0.1597], ["Ga", 0.5, 0.75, 0.1597], ["Ga", 0.75, 0.5, 0.1597], ["As", 0.125, 0.125, 0.1198], ["As", 0.375, 0.375, 0.1198], ["As", 0.125, 0.625, 0.1198], ["As", 0.375, 0.875, 0.1198], ["As", 0.625, 0.125, 0.1198], ["As", 0.875, 0.375, 0.1198], ["As", 0.625, 0.625, 0.1198], ["As", 0.875, 0.875, 0.1198], ["Ga", 0.0066, 0.9976, 0.0804], ["Ga", 0.2475, 0.249, 0.0794], ["Ga", 0.9979, 0.5035, 0.077], ["Ga", 0.2457, 0.7495, 0.0789], ["Ga", 0.4936, 0.0077, 0.0816], ["Ga", 0.7436, 0.2592, 0.079], ["Ga", 0.5002, 0.4989, 0.0788], ["Ga", 0.7556, 0.7435, 0.0811], ["As", 0.1292, 0.3772, 0.0402], ["As", 0.3729, 0.1243, 0.0392], ["As", 0.1262, 0.8755, 0.0368], ["As", 0.3676, 0.6201, 0.0407], ["As", 0.6225, 0.3828, 0.0362], ["As", 0.8828, 0.1331, 0.0452], ["As", 0.6179, 0.8703, 0.048], ["As", 0.8664, 0.6281, 0.0353], ["Ga", 0.0044, 0.2521, 0.0021], ["Ga", 0.2804, 0.9753, 0.9982], ["Ga", 0.977, 0.7728, 0.997], ["Ga", 0.2707, 0.4761, 0.9972], ["Ga", 0.4752, 0.2704, 0.9992], ["Ga", 0.7626, 0.9866, 0.019], ["Ga", 0.505, 0.7416, 0.007], ["Ga", 0.7072, 0.54, 0.9931], ["O", 0.2868, 0.2847, 0.7765], ["B", 0.7978, 0.9548, 0.9525], ["B", 0.1066, 0.9344, 0.7674], ["O", 0.8468, 0.354, 0.4173], ["B", 0.7979, 0.2841, 0.6403], ["O", 0.104, 0.6578, 0.7451], ["O", 0.6772, 0.1109, 0.5744], ["B", 0.4431, 0.4159, 0.6264], ["B", 0.7492, 0.01, 0.8886], ["O", 0.5431, 0.3905, 0.6447], ["O", 0.2847, 0.8345, 0.5638], ["B", 0.7893, 0.1965, 0.7459], ["B", 0.6954, 0.6278, 0.4489], ["B", 0.0856, 0.6794, 0.539], ["O", 0.7324, 0.2627, 0.4664], ["O", 0.8993, 0.9136, 0.4211], ["O", 0.5024, 0.1458, 0.5411], ["O", 0.6906, 0.2638, 0.7466], ["O", 0.0722, 0.866, 0.7376], ["B", 0.063, 0.9147, 0.6302], ["B", 0.6642, 0.9364, 0.8279], ["O", 0.7729, 0.4799, 0.9502], ["B", 0.1549, 0.0776, 0.452], ["O", 0.7413, 0.5186, 0.6486], ["O", 0.3615, 0.3313, 0.6161], ["O", 0.5069, 0.1848, 0.6059], ["B", 0.266, 0.8838, 0.46], ["B", 0.4531, 0.8882, 0.9438], ["B", 0.6977, 0.6293, 0.645], ["O", 0.4989, 0.937, 0.443], ["B", 0.8718, 0.9418, 0.6094], ["O", 0.4218, 0.7323, 0.6047], ["O", 0.4017, 0.7672, 0.8242], ["O", 0.306, 0.1365, 0.5981], ["O", 0.7726, 0.7226, 0.6462], ["B", 0.5732, 0.2621, 0.7378], ["O", 0.6299, 0.457, 0.8345], ["B", 0.0669, 0.7523, 0.7252], ["O", 0.6283, 0.5988, 0.4192], ["B", 0.0784, 0.0598, 0.6859], ["O", 0.9221, 0.3243, 0.4797], ["O", 0.6107, 0.6464, 0.5322], ["O", 0.3344, 0.5702, 0.8371], ["B", 0.9559, 0.5411, 0.7978], ["O", 0.1933, 0.0511, 0.6962], ["O", 0.7091, 0.9312, 0.8629], ["B", 0.2125, 0.9125, 0.5866], ["O", 0.0994, 0.147, 0.9787], ["O", 0.7045, 0.0238, 0.9678], ["B", 0.563, 0.1467, 0.5742], ["B", 0.5239, 0.7136, 0.5172], ["O", 0.7603, 0.8731, 0.7606], ["O", 0.3765, 0.6123, 0.9012], ["O", 0.1774, 0.8798, 0.6207], ["O", 0.9312, 0.4301, 0.8088], ["B", 0.2445, 0.8235, 0.5232], ["O", 0.0963, 0.128, 0.4215], ["O", 0.7633, 0.7257, 0.4495], ["B", 0.5381, 0.0923, 0.5082], ["B", 0.076, 0.0521, 0.8802], ["B", 0.3806, 0.7509, 0.5704], ["O", 0.2931, 0.8962, 0.4988], ["B", 0.6258, 0.5688, 0.8211], ["O", 0.2679, 0.4969, 0.4504], ["B", 0.3711, 0.2205, 0.7583], ["O", 0.8, 0.3015, 0.872], ["O", 0.7106, 0.1228, 0.8907], ["O", 0.5268, 0.9799, 0.9357], ["O", 0.1714, 0.5583, 0.9669], ["B", 0.1542, 0.6676, 0.953], ["O", 0.7911, 0.5571, 0.5427], ["O", 0.3435, 0.1296, 0.7345], ["O", 0.7836, 0.9259, 0.6347], ["O", 0.0477, 0.9281, 0.8007], ["O", 0.1923, 0.0183, 0.7629], ["O", 0.2383, 0.6982, 0.7934], ["O", 0.973, 0.8713, 0.6086], ["B", 0.1575, 0.5225, 0.4395], ["O", 0.5356, 0.2888, 0.7018], ["B", 0.6425, 0.193, 0.4534], ["B", 0.3901, 0.219, 0.6065], ["B", 0.0338, 0.3646, 0.4757], ["O", 0.1777, 0.0091, 0.5672], ["O", 0.9264, 0.3646, 0.922], ["B", 0.1526, 0.2151, 0.5101], ["B", 0.7666, 0.6287, 0.767], ["O", 0.5342, 0.7794, 0.4859], ["O", 0.4496, 0.4045, 0.4359], ["B", 0.1379, 0.0869, 0.9483], ["O", 0.4302, 0.8065, 0.9167], ["B", 0.0076, 0.6348, 0.6687], ["O", 0.9966, 0.1313, 0.7023], ["B", 0.749, 0.8061, 0.7291], ["B", 0.0012, 0.2114, 0.7313], ["O", 0.4156, 0.7117, 0.5365], ["O", 0.0555, 0.4525, 0.449], ["O", 0.8576, 0.898, 0.9811], ["B", 0.5208, 0.7619, 0.8284], ["B", 0.1364, 0.6472, 0.7826], ["O", 0.734, 0.8624, 0.6951], ["B", 0.227, 0.1206, 0.5698], ["O", 0.2746, 0.2887, 0.44], ["B", 0.8328, 0.3172, 0.4539], ["B", 0.7626, 0.8352, 0.6593], ["O", 0.4882, 0.2467, 0.7642], ["O", 0.0353, 0.9967, 0.656], ["O", 0.1524, 0.7517, 0.5164], ["O", 0.1077, 0.3117, 0.8072], ["B", 0.9072, 0.3315, 0.8863], ["O", 0.6063, 0.6567, 0.9795], ["O", 0.5809, 0.8587, 0.8169], ["O", 0.2324, 0.0137, 0.9508], ["B", 0.594, 0.3126, 0.6693], ["B", 0.7014, 0.2376, 0.8782], ["O", 0.6695, 0.5941, 0.7857], ["B", 0.3238, 0.6762, 0.8199], ["O", 0.9791, 0.0478, 0.8543], ["O", 0.067, 0.5846, 0.8062], ["O", 0.2813, 0.7807, 0.4436], ["B", 0.5606, 0.3976, 0.8606], ["O", 0.5804, 0.6504, 0.6383], ["B", 0.7846, 0.1226, 0.5906], ["B", 0.1657, 0.2831, 0.7756], ["B", 0.3482, 0.7158, 0.9184], ["B", 0.2411, 0.0682, 0.7312], ["B", 0.8519, 0.4808, 0.6591], ["B", 0.5276, 0.8986, 0.4774], ["O", 0.7067, 0.5528, 0.4806], ["O", 0.8208, 0.958, 0.9159], ["O", 0.1477, 0.1163, 0.4883], ["B", 0.0468, 0.6124, 0.6004], ["B", 0.3333, 0.393, 0.4423], ["O", 0.4142, 0.8707, 0.9811], ["O", 0.048, 0.7253, 0.9547], ["O", 0.3728, 0.3713, 0.978], ["O", 0.0742, 0.0967, 0.9145], ["B", 0.8585, 0.3972, 0.953], ["O", 0.8654, 0.0332, 0.585], ["O", 0.2196, 0.9807, 0.4423], ["O", 0.1186, 0.3255, 0.4991], ["O", 0.7519, 0.6867, 0.7325], ["O", 0.0759, 0.6255, 0.6368], ["O", 0.4186, 0.5295, 0.6152], ["O", 0.1239, 0.608, 0.4155], ["O", 0.824, 0.2195, 0.6093], ["O", 0.8794, 0.6127, 0.7791], ["O", 0.7047, 0.0206, 0.8029], ["B", 0.0126, 0.3556, 0.826], ["O", 0.9283, 0.5515, 0.6784], ["B", 0.7061, 0.5876, 0.5168], ["O", 0.1611, 0.994, 0.8576], ["O", 0.5557, 0.1602, 0.4773], ["O", 0.9775, 0.6427, 0.5268], ["B", 0.4784, 0.6325, 0.6198], ["O", 0.8794, 0.3667, 0.6516], ["O", 0.1106, 0.2488, 0.7427], ["B", 0.0636, 0.9855, 0.8339], ["O", 0.2459, 0.7328, 0.9368], ["O", 0.5485, 0.9726, 0.508], ["O", 0.7001, 0.2629, 0.6616], ["O", 0.1977, 0.2083, 0.5459], ["B", 0.3934, 0.5444, 0.8706], ["O", 0.593, 0.287, 0.8726], ["O", 0.5727, 0.6584, 0.8405], ["O", 0.6423, 0.1538, 0.4167], ["O", 0.1277, 0.6498, 0.5737], ["B", 0.7486, 0.9913, 0.7686], ["B", 0.9013, 0.5887, 0.5521], ["O", 0.8982, 0.2514, 0.7462], ["O", 0.884, 0.3448, 0.9863], ["O", 0.4579, 0.4432, 0.8734], ["O", 0.0249, 0.735, 0.6895], ["O", 0.9387, 0.5711, 0.5887], ["O", 0.7859, 0.0758, 0.7442], ["B", 0.5869, 0.0635, 0.9562], ["O", 0.5528, 0.1686, 0.9665], ["O", 0.0031, 0.3263, 0.8625]]}, "definitions": "The barrier for holes is the channel's valence edge less the insulator's, and that for electrons is the insulator's conduction edge less the channel's. By our own rule, the glass's valence edge passes over one filled level for every 20 anions, which in oxides usually puts it 0.2 to 0.7 eV under the highest, and with nitrogen can put it further. Its conduction edge passes over up to as many empty levels that are spread over fewer than ten atoms.", "run_times": ["r²SCAN and HSE06 on the channel's crystal in our DFT code (8 atoms): 46 s on 16 vCPUs (Intel Xeon).", "melt, quench and vibrations of the glass with PET-MAD, 6 runs (130 atoms): 1,594 to 1,760 s each on 4 vCPUs (Intel Xeon).", "r²SCAN relaxation of the glass in our DFT code, 6 runs (130 atoms): 505 to 1,236 s each on 16 vCPUs (AMD EPYC, Intel Xeon).", "levels of the glass in our DFT code, once with HSE06 and twice with dielectric-dependent PBE0, 6 runs (130 atoms): 222 to 370 s each on 16 vCPUs (AMD EPYC, Intel Xeon).", "melt and quench of the insulator on the channel with PET-MAD, 9 runs (265 atoms): 670 to 4,117 s each on 16 vCPUs (AMD EPYC, Intel Xeon).", "r²SCAN relaxation of the stack in our DFT code, 9 runs (265 atoms): 234 to 648 s each on 16 vCPUs (AMD EPYC, Intel Xeon).", "melt and quench of the insulator on the channel with PET-MAD, with no result as it passed its time limit: 21,604 s on 16 vCPUs (AMD EPYC)."]}